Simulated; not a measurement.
{"material": "amorphous Ge₄₆Si₁₇Se₃₇", "nominal_atomic_percent": {"Ge": 46.0, "Se": 37.0, "Si": 17.0}, "how_its_cells_were_made": "A learned potential (a NEP) cooled 6 melts of about 100 atoms (starting temperature 1200 K) at 0.7 K/ps, under 0.3 GPa, and another, PET-MAD, annealed them. VASP, in r²SCAN+rVV10 without spin, then relaxed each glass's atoms and volume at 0 K. The melts were cooled under a load, which was chosen to bring six trial glasses near their measured densities. So fast a quench leaves more disorder than a real glass has, and the composition may really crystallise or unmix.", "cell": "Number 3 of 6. One cell's values scatter about the glass's.", "atoms_in_the_cell": {"Ge": 46, "Se": 37, "Si": 17}, "structure": {"method": "A learned potential's quench, last relaxed in r²SCAN+rVV10 by our DFT code.", "cubic_cell_side_angstrom": 13.622, "positions_angstrom": {"Ge": [[8.29, 12.16, 3.83], [5.13, 10.12, 10.83], [6.75, 9.37, 0.72], [4.56, 0.76, 7.26], [3.67, 13.24, 3.32], [10.59, 4.98, 13.5], [13.31, 2.59, 11.38], [4.42, 6.28, 10.44], [10.27, 8.77, 1.53], [4.13, 5.23, 12.72], [2.65, 7.68, 9.38], [0.85, 8.75, 6.27], [11.72, 0.29, 4.73], [5.4, 5.04, 8.63], [0.76, 2.01, 5.96], [12.83, 4.85, 12.52], [2.37, 10.15, 2.29], [9.68, 7.32, 13.21], [8.63, 10.58, 1.77], [9.36, 7.5, 3.47], [8.95, 9.94, 8.62], [2.99, 11.38, 0.19], [6.2, 7.92, 10.77], [5.35, 10.98, 13.12], [2.77, 10.04, 10.05], [10.44, 1.71, 12.0], [8.09, 4.53, 5.35], [0.69, 0.62, 12.8], [6.43, 13.25, 12.94], [5.23, 1.49, 9.64], [7.81, 7.82, 8.93], [11.87, 11.86, 13.44], [2.58, 0.1, 0.95], [0.08, 8.57, 13.03], [13.21, 0.54, 7.64], [13.34, 8.25, 3.94], [10.69, 10.25, 10.38], [12.3, 11.67, 7.81], [10.36, 3.77, 2.05], [6.98, 11.27, 9.69], [1.46, 10.42, 12.1], [9.41, 11.98, 13.52], [3.16, 5.18, 5.43], [2.99, 1.07, 5.33], [6.29, 2.75, 4.71], [7.34, 5.93, 7.4]], "Se": [[6.48, 5.51, 13.45], [0.93, 11.24, 6.55], [5.52, 8.27, 2.48], [10.46, 2.28, 5.59], [6.17, 6.38, 5.23], [13.59, 10.64, 2.85], [9.67, 6.47, 9.61], [8.56, 5.28, 2.76], [10.19, 7.58, 5.76], [6.28, 13.08, 2.47], [10.21, 0.91, 9.68], [2.02, 7.74, 2.85], [12.82, 8.29, 7.95], [8.53, 10.58, 11.72], [7.0, 13.59, 10.46], [5.5, 2.79, 0.96], [9.15, 3.8, 12.07], [1.65, 0.12, 8.98], [6.7, 3.32, 9.72], [1.55, 3.59, 10.07], [10.18, 13.55, 2.74], [13.39, 12.15, 11.52], [11.7, 4.12, 8.55], [7.18, 9.93, 5.54], [3.61, 1.49, 11.44], [0.79, 5.01, 0.77], [3.83, 2.96, 4.11], [3.76, 3.84, 7.44], [3.48, 7.65, 13.22], [4.57, 11.93, 7.49], [12.71, 5.3, 5.01], [3.46, 10.96, 4.19], [12.64, 0.23, 0.88], [3.0, 7.92, 6.98], [13.49, 1.98, 3.63], [10.93, 11.25, 5.63], [6.68, 0.84, 6.16]], "Si": [[2.44, 11.7, 8.31], [12.85, 7.01, 11.38], [9.01, 1.69, 1.75], [4.58, 1.0, 13.45], [9.36, 9.69, 6.3], [7.1, 8.15, 4.07], [7.28, 7.52, 12.87], [11.74, 3.44, 4.09], [0.92, 4.42, 6.23], [0.29, 4.72, 8.51], [12.15, 2.0, 9.3], [0.4, 6.9, 9.35], [10.7, 7.87, 11.09], [12.39, 9.81, 0.99], [6.79, 1.72, 2.56], [8.69, 0.61, 13.27], [1.54, 7.15, 0.61]]}}, "density": {"method": "The volume that VASP's r²SCAN+rVV10 gave after the learned potential's quench.", "known_error": "It was about 4% under the measured density in 32 chalcogenide glasses and films.", "g_per_cm3": 4.43}, "thermal_conductivity": {"method": "Calculated by the harmonic theory of Allen and Feldman, in r²SCAN+rVV10 without spin, by our plane-wave PAW DFT code. That relaxed the cell's atoms again at its volume, to 0.003 eV/Å, and found its force constants by perturbation theory, at 300 eV and Γ. They were interpolated to 4×4×4 wavevectors. The long-ranged forces of the Born charges are left out in this cell, where the filled and empty levels at that k-point, which may be a defect's, lie within 0.5 eV, and the levels there are smeared by 0.05 eV. A mode's diffusivity sums its couplings to the others by the heat flux, and we gave that sum's delta function a Gaussian's standard deviation of 0.52 meV, which is four spacings of the lower half of the modes. The modes have Bose–Einstein statistics, and the structure is frozen at every temperature. Anharmonicity, the long free paths of sound waves, any electrons' heat and a film's interfaces are left out.", "known_error": "It usually reads low, and it failed its check on changes. For about 35 chalcogenide glasses and films at room temperature, it gave a median of about 0.75 of the measured value, and 0.6 to 1.15 for eight in ten. Most bulk selenides read about 0.7, as did Ge₂Sb₂Te₅, the best-measured film, while one laboratory's films and two Te-rich glasses mostly read high. It followed the changes among bulk Ge–Ga–Se glasses, but among like tellurides it did worse than assuming none. Other temperatures are unchecked, and many such glasses soften or crystallise below 600 K.", "at_300_k_w_per_m_k": 0.238, "along_x_y_and_z_at_300_k_w_per_m_k": [0.227, 0.229, 0.257], "by_temperature_w_per_m_k": {"100 K": 0.204, "150 K": 0.223, "200 K": 0.231, "250 K": 0.235, "300 K": 0.238, "400 K": 0.24, "500 K": 0.241, "600 K": 0.242}}, "run_times": ["r²SCAN+rVV10 relaxation, perturbation theory and Allen–Feldman sums in our DFT code (100 atoms): 719 s on 16 vCPUs (AMD EPYC)."]}